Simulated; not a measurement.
{"formula": "Ta4MnFe3", "space_group": "P4/mmm", "property": "magnetocrystalline anisotropy and orbital moments", "method": {"name": "r²SCAN with spin–orbit coupling, in the projected form, by second variation, summed by tetrahedra", "program": "dft", "known_error": "On 20 ferromagnetic metals in our tests, given their measured structures and orders, it had the measured easy direction for 16 and the anisotropy constant within a factor of two for 10, but another order can reverse its sign. r²SCAN has no unique form for spins that can tilt. On 60 random magnets with small cells, in the DFT code but with smearing, older PAW data and coarser k-meshes, the spin–orbit part in its multicollinear form, which we trust less, differed from the projected form's by a median of 21%, and had the other sign for 6. In the projected form, second variation came within 10% of self-consistent runs for 56 of the 58 of those that had both."}, "notes": ["The anisotropy field is 2K/M, the magnetic hardness is √(K/μ₀M²), and the bound on the energy product is for a coercivity as large as that field.", "With so heavy an element, second variation can be a third off a self-consistent result.", "The anisotropy is for 0 K, and includes the dipolar energy. We haven't tested the orbital moments against measurements.", "An element's sites are numbered as they come in the structure.", "The remaining notes are on the crystal's structure and ground state.", "r²SCAN puts the magnetic metals Cr, Fe and Co too low in energy beside many of their compounds, so one that has been made can seem unstable, most of all where that element is among its competing phases.", "r²SCAN can give a metal moments that are too large, or that the real one lacks, and can choose the wrong order."], "structure": {"cell": {"a": 3.054, "c": 12.262}, "sites": [["Ta", "2g", 0, 0, 0.1238], ["Ta", "2g", 0, 0, 0.3743], ["Mn", "1c", 0.5, 0.5, 0], ["Fe", "1d", 0.5, 0.5, 0.5], ["Fe", "2h", 0.5, 0.5, 0.2479]], "relaxed_in": "r²SCAN", "starting_structure": "a calculated one from the Alexandria database"}, "values": {"anisotropy_constant_MJ_per_m3": 1.6, "anisotropy_energy_meV_per_magnetic_atom": 0.38, "easy_axis": "c", "direction_is_clear_of_the_k_point_error": true, "anisotropy_field_T": 14, "magnetic_hardness_parameter": 4.86, "bound_on_the_energy_product_kJ_per_m3": 17, "spin_magnetisation_T": 0.29, "orbital_moments_μB": {"spins along c": {"Ta1": 0.004, "Ta2": -0.004, "Mn": -0.005, "Fe1": 0.047, "Fe2": 0.044}, "spins along a": {"Ta1": -0.005, "Ta2": -0.003, "Mn": -0.008, "Fe1": 0.049, "Fe2": 0.04}}}, "ground_state": {"method": "r²SCAN", "program": "dft", "energy_above_hull_meV_per_atom": 35, "magnetic_order": "ferromagnetic"}, "notes_on_the_results": {"notes": ["Spin–orbit coupling is added to the collinear state by second variation. In r²SCAN the spin moments within atomic spheres are Ta1 −0.13, Ta2 −0.30, Mn −0.11, Fe1 1.66, Fe2 1.54 μB. The magnetic atoms are taken to be those of Fe1 and Fe2.", "The easy axis is c. Spins at right angles to it, along a, cost 0.382 meV per magnetic atom more, so K = 1.60 MJ/m³, to within about 0.16 from the k-points and how they are summed. Within the plane, a is easier than [110] by 0.041 meV per magnetic atom.", "In meV per magnetic atom, the energy along a less that along c is made of +0.357 from spin–orbit coupling in second variation with smearing, +0.030 from removing the smearing and −0.006 from the dipolar fields between the atoms (without a sample's shape). Half the change in each element's spin–orbit energy is Ta +0.466, Mn −0.007, Fe −0.010. That splits what two elements cause together equally between them, and would add up to the first part if second order were exact.", "Orbital moments are means over a site's atoms, projected on orthogonalised (Löwdin) atomic orbitals, in second variation, and positive where parallel to the atom's spin.", "The dipolar part is summed over the spin density of the run without spin–orbit coupling. It leaves out each atom's field on itself, taking an atom to be all the points that lie nearest to it.", "In its projected form, r²SCAN sees the spin density only along the direction that is being tested, so a tilt of the spins away from that direction has no exchange field.", "The finest k-mesh has 11,664 points. The directions' energies are summed on it by tetrahedra, which have no smearing but converge more slowly with the k-mesh. The density, the spin and orbital moments and the elements' shares have a Gaussian smearing of 0.1 eV. The PAW data and the cutoff, of 561 eV, are the defaults of the DFT code."]}, "run_times": {"this_property": ["r²SCAN single point (8 atoms, 432 k-points, spin-polarised): 25 s on 4 vCPUs (Intel Xeon).", "NumPy and SciPy, dipolar sum over the spin density: 4 s on 4 vCPUs (Intel Xeon).", "r²SCAN single point with force-theorem magnetic anisotropy, continued from the converged state, 2 runs (8 atoms, 432 k-points, spin-polarised): 5.5 min (3,456-point k-mesh for the non-self-consistent bands) and 12 min (11,664-point k-mesh for the non-self-consistent bands) on 4 vCPUs (Intel Xeon).", "Together these used 74 vCPU-minutes."]}}